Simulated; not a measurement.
{"formula": "Zr3NiPd3As4", "space_group": "Pm", "property": "Bader charges", "method": {"name": "r²SCAN, with Bader's analysis of the density", "program": "our DFT code", "known_error": "In our tests on over 100 crystals, our DFT code's and VASP's mean charges of an element differed by 0.01 e in the median, and by about 0.3 e at most, in perchlorates, where our DFT code's match a calculation with all the electrons."}, "notes": ["Sites are numbered by element in the order of the structure's list, and are given only where an element's atoms differ by 0.05 e or more.", "A Bader charge is not an oxidation state: in a salt it's usually smaller, and in an alloy it also counts how the atoms share the space.", "Our own script averages the atoms' charges, and gives any maximum of the density on a bond between two like atoms of a non-metal or metalloid to those atoms.", "Electrons between the atoms, as in an electride, count as an atom's unless the density has a maximum there."], "values": {"mean_charges_e": {"Zr": 1.67, "Ni": -0.13, "Pd": -0.51, "As": -0.84}, "charges_of_unlike_sites_e": {"Pd1": -0.37, "Pd2": -0.56, "Pd3": -0.6, "As1": -0.82, "As2": -0.66, "As3": -0.87, "As4": -1.0}, "mean_basin_volumes_Å3": {"Zr": 14.0, "Ni": 13.2, "Pd": 18.2, "As": 21.2}}, "structure": {"cell": {"a": 6.625, "b": 3.903, "c": 7.525, "beta": 90.45}, "sites": [["Zr", "1a", 0, 0, 0], ["Zr", "1a", 0.4889, 0, 0.8611], ["Zr", "1b", 0.5585, 0.5, 0.4804], ["Ni", "1a", 0.4026, 0, 0.2297], ["Pd", "1a", 0.8914, 0, 0.6127], ["Pd", "1b", 0.1856, 0.5, 0.7389], ["Pd", "1b", 0.6576, 0.5, 0.1131], ["As", "1a", 0.2785, 0, 0.532], ["As", "1a", 0.7909, 0, 0.2973], ["As", "1b", 0.2706, 0.5, 0.0825], ["As", "1b", 0.7802, 0.5, 0.7991]], "relaxed_in": "r²SCAN", "starting_structure": "a calculated one from the Open Quantum Materials Database"}, "ground_state": {"method": "r²SCAN", "program": "our DFT code", "energy_above_hull_meV_per_atom": 19, "magnetic_order": "none"}, "run_times": {"this_property": ["Our DFT code, r²SCAN single point with Bader charges (11 atoms, 450 k-points): 34 s on 16 vCPUs (AMD EPYC)."]}}